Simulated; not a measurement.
{"formula": "LuTa7O19", "space_group": "P-6c2", "property": "dielectric response", "method": {"name": "r²SCAN perturbation theory, at 0 K", "program": "dft", "known_error": "In our tests against measurements, in r²SCAN, electronic permittivities over 5, in transition metals' compounds, were typically 16% too high (12 crystals), and static ones over 40 were from 6 to 130% too high, the largest worst (8, mostly measured at room temperature)."}, "notes": ["The indices and the reflectance, at normal incidence, hold well below the gap and above the vibrations, and the polarisability is by Clausius and Mossotti's relation. A single permittivity is a mean over directions, and the single index and the reflectance follow from the mean electronic permittivity. The principal indices are listed lowest first, and the birefringence is their spread.", "Tensors have x along a and y in the plane of a and b, and a Born tensor is that of the atom at its site's listed position, with a row for each direction of the field. An element's sites are numbered in the structure's order.", "The listed frequencies are harmonic, at Γ and transverse, with each degenerate set given once. Stability away from Γ wasn't calculated.", "The static permittivity is for a cell that keeps its shape, so it leaves out any part from a piezoelectric strain.", "The values leave out spin–orbit coupling.", "The remaining notes are on the crystal's structure and ground state.", "In a wide-gap oxide of Ti, V, Nb, Ta, Mo or W, the gap in r²SCAN is typically 0 to 15% below the measured edge of absorption, by our tests.", "With spin–orbit coupling a gap in r²SCAN is usually too narrow, so it needn't be nearer the real one than the gap without."], "caution": "Some of these results are doubtful; see the notes after them.", "values": {"static_permittivity": 40.6, "electronic_permittivity": 5.06, "ionic_permittivity": 35.6, "refractive_index": 2.25, "principal_refractive_indices": [2.23, 2.23, 2.288], "birefringence": 0.059, "reflectance_below_the_gap": 0.148, "electronic_polarisability_Å3_per_formula_unit": 45.5, "static_permittivity_tensor": [[30.2, 0, 0], [0, 30.2, 0], [0, 0, 61.6]], "electronic_permittivity_tensor": [[4.97, 0, 0], [0, 4.97, 0], [0, 0, 5.24]], "born_charges_e": [{"site": "Lu", "mean": 4.1, "tensor": [[3.86, 0, 0], [0, 3.86, 0], [0, 0, 4.6]]}, {"site": "Ta1", "mean": 7.16, "tensor": [[6.21, 0, 0], [0, 6.21, 0], [0, 0, 9.07]]}, {"site": "Ta2", "mean": 7.21, "tensor": [[6.72, 0.19, -0.55], [0.21, 7.5, -0.32], [0.11, -0.4, 7.41]]}, {"site": "O1", "mean": -2.85, "tensor": [[-3.34, 0.14, 0], [-0.14, -3.34, 0], [0, 0, -1.86]]}, {"site": "O2", "mean": -2.81, "tensor": [[-3.57, -0.31, 0], [0.31, -3.57, 0], [0, 0, -1.3]]}, {"site": "O3", "mean": -2.82, "tensor": [[-1.11, -0.07, 0], [0.01, -1.27, 0], [0, 0, -6.09]]}, {"site": "O4", "mean": -2.94, "tensor": [[-1.25, -0.3, 0.84], [-0.26, -3.05, 0.84], [0.89, 1.14, -4.53]]}, {"site": "O5", "mean": -2.84, "tensor": [[-4.38, 1.32, -0.1], [1.46, -3.1, -0.04], [0.05, -0.11, -1.05]]}], "infrared_active_frequencies_cm-1": [47, 51, 83, 140, 140, 159, 161, 164, 176, 185, 198, 205, 218, 232, 259, 269, 271, 273, 297, 314, 320, 325, 341, 354, 361, 385, 407, 417, 475, 504, 511, 529, 559, 636, 637, 690, 696, 891, 893, 936], "permittivity_that_each_adds": [0.05, 0.42, 0.21, 1.64, 11.6, 2.69, 0.69, 1.04, 2.03, 0.13, 0.12, 0.17, 0.91, 0.24, 0.57, 4.35, 3.88, 0.08, 0.25, 0.07, 0.07, 0.0, 0.29, 0.08, 0.2, 0.0, 0.82, 0.25, 0.01, 0.86, 0.32, 0.77, 0.42, 0.07, 0.0, 0.07, 0.0, 0.07, 0.01, 0.09], "other_optical_frequencies_cm-1": [41, 45, 57, 75, 88, 91, 124, 129, 152, 156, 159, 168, 171, 171, 176, 177, 186, 203, 213, 216, 216, 219, 238, 240, 244, 245, 278, 294, 302, 304, 314, 315, 328, 338, 346, 350, 371, 372, 395, 408, 411, 422, 432, 469, 472, 474, 481, 488, 497, 535, 567, 570, 597, 638, 643, 644, 664, 667, 710, 717, 757, 849, 850, 927, 929, 991], "highest_polar_longitudinal_frequency_cm-1": 991}, "structure": {"cell": {"a": 6.202, "c": 19.881}, "sites": [["Lu", "2a", 0, 0, 0], ["Ta", "2c", "1/3", "2/3", 0], ["Ta", "12l", 0.0268, 0.333, 0.1556], ["O", "4g", 0, 0, 0.1314], ["O", "4h", "1/3", "2/3", 0.1654], ["O", "6k", 0.0457, 0.2909, 0.25], ["O", "12l", 0.0963, 0.3742, 0.0554], ["O", "12l", 0.4206, 0.0869, 0.6531]], "relaxed_in": "r²SCAN", "starting_structure": "a calculated one from the Materials Project"}, "ground_state": {"method": "r²SCAN", "program": "dft", "energy_above_hull_meV_per_atom": 5, "magnetic_order": "none"}, "notes_on_the_results": {"notes": ["The k-mesh may be coarse for the vibrations. It wasn't refined further, since a small error in their forces would change the static permittivity by under 4%.", "Of the 35.6 that the ions add to the mean permittivity, 11.6 comes from the vibration at 140 cm⁻¹ (kinetic energy 49% Ta and 46% O), 4.35 from that at 269 cm⁻¹ (58% O and 40% Ta) and 3.88 from that at 271 cm⁻¹ (63% O and 37% Ta). The lowest vibration that adds 0.1 or more is at 51 cm⁻¹ (80% Lu and 17% Ta), and adds 0.42. The polar vibrations' mean frequency, weighted by what each adds and taken over inverse squares, is 167 cm⁻¹.", "The lowest optical vibration's kinetic energy is 79% Ta, 11% O and 10% Lu, and the highest one's 96% O.", "The remaining notes are on the crystal's structure and ground state.", "The ground state's band edges weren't searched for again with spin–orbit coupling, so its gap with that may be too wide."]}, "run_times": {"this_property": ["r²SCAN DFPT Γ-point phonons, permittivity and Born charges with their ground state (54 atoms, 32 k-points, further k-points of its own for the field's response): 4.8 min on 16 vCPUs (AMD EPYC)."]}}